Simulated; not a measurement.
{"formula": "Sr2LaSbO6", "space_group": "P2_1/c", "property": "Seebeck coefficient against doping and temperature", "of": {"carriers": "holes"}, "method": {"name": "Boltzmann equation at a constant relaxation time, on r²SCAN's bands with spin–orbit coupling", "program": "The DFT code and BoltzTraP2 26.3.1", "known_error": "In our only tests with gaps over 1 eV in r²SCAN, on three oxides and TiCoSb, whose gaps reach 2.2 eV, it fell short of all 14 measured coefficients, typically by a third. Our checks add no k-points between the lines that a note describes, so a value can occasionally be off by several times what they show, above all where many bands cross near an edge, as in a supercell."}, "notes": ["Each mass is that of one parabolic band with as many holes and the same conductivity or Seebeck coefficient.", "The values without an axis are for grains of all orientations side by side. In so low a symmetry the axes are the conductivity's principal ones, which are found anew at each doping and temperature.", "While one sign of carrier conducts, the coefficient depends on how the relaxation time changes with energy, and not on its length. The second set of values has scattering in proportion to the density of states, which in doped crystals missed measurements by more, nearly always falling short, and sometimes had the wrong sign.", "Doping only moves the Fermi level in the static crystal's bands, which is crude at 10²¹ per cm³. Phonon drag and polarons are left out, and whether the crystal can be so doped or so heated isn't calculated.", "The remaining notes are on the crystal's structure and ground state.", "The gap in r²SCAN is typically 20 to 30% too narrow, by our tests."], "caution": "Some of these results are doubtful; see the notes after them.", "values": {"net_doping_per_cm3": [1e+18, 1e+19, 1e+20, 1e+21], "seebeck_coefficient_microvolt_per_K": {"300 K": [723, 525, 329, 144], "600 K": [801, 603, 405, 210], "900 K": [846, 648, 450, 254]}, "seebeck_coefficient_with_scattering_by_density_of_states_microvolt_per_K": {"300 K": [630, 433, 241, 86], "600 K": [748, 550, 353, 169], "900 K": [808, 609, 412, 220]}, "seebeck_coefficient_by_axis_microvolt_per_K": {"best conducting": {"300 K": [712, 514, 318, 131], "600 K": [788, 590, 392, 197], "900 K": [829, 631, 432, 236]}, "second": {"300 K": [750, 551, 355, 169], "600 K": [820, 622, 424, 228], "900 K": [862, 664, 466, 269]}, "third": {"300 K": [726, 528, 333, 151], "600 K": [812, 613, 415, 222], "900 K": [866, 668, 470, 275]}}, "conductivity_over_relaxation_time_1e18_per_ohm_m_s": {"300 K": [0.0064, 0.064, 0.62, 5.2], "600 K": [0.0041, 0.041, 0.4, 3.7], "900 K": [0.0031, 0.031, 0.31, 2.9]}, "conductivity_over_relaxation_time_by_axis_1e18_per_ohm_m_s": {"best conducting": {"300 K": [0.011, 0.11, 1.1, 8.9], "600 K": [0.0066, 0.066, 0.65, 5.8], "900 K": [0.0048, 0.048, 0.47, 4.4]}, "second": {"300 K": [0.0041, 0.041, 0.4, 3.7], "600 K": [0.0031, 0.031, 0.31, 2.9], "900 K": [0.0026, 0.026, 0.26, 2.5]}, "third": {"300 K": [0.0036, 0.036, 0.35, 3.0], "600 K": [0.0024, 0.024, 0.24, 2.2], "900 K": [0.002, 0.02, 0.2, 1.9]}}, "fermi_level_below_the_valence_band_top_eV": {"300 K": [-0.15, -0.09, -0.03, 0.04], "600 K": [-0.37, -0.25, -0.13, 0.0], "900 K": [-0.61, -0.43, -0.25, -0.07]}, "conductivity_mass_in_electron_masses": {"300 K": [4.4, 4.4, 4.5, 5.4], "600 K": [6.9, 6.9, 7.0, 7.7], "900 K": [9.0, 9.0, 9.1, 9.6]}, "seebeck_mass_in_electron_masses": {"300 K": [5.9, 5.9, 5.9, 5.8], "600 K": [5.4, 5.4, 5.4, 5.3], "900 K": [5.1, 5.1, 5.1, 5.0]}, "highest_power_factor_over_relaxation_time_1e10_W_per_m_K2_s": {"300 K": 11, "600 K": 16, "900 K": 19}, "doping_at_that_power_factor_per_cm3": {"300 K": 7e+20, "600 K": 1e+21, "900 K": 1e+21}, "seebeck_coefficient_at_that_power_factor_microvolt_per_K": {"300 K": 176, "600 K": 210, "900 K": 254}, "gap_of_these_bands_eV": 4.49}, "structure": {"cell": {"a": 5.907, "b": 6.055, "c": 10.266, "beta": 124.69}, "sites": [["Sr", "4e", 0.2618, 0.0444, 0.7492], ["La", "2a", 0, 0, 0], ["Sb", "2d", 0.5, 0, 0.5], ["O", "4e", 0.1792, 0.0369, 0.2742], ["O", "4e", 0.2745, 0.6859, 0.0463], ["O", "4e", 0.3758, 0.229, 0.0557]], "relaxed_in": "r²SCAN", "starting_structure": "a calculated one from the Materials Project"}, "ground_state": {"method": "r²SCAN", "program": "dft", "energy_above_hull_meV_per_atom": 0, "magnetic_order": "none"}, "notes_on_the_results": {"notes": ["The bands have a gap of 4.49 eV, against a gap of 4.49 eV without spin–orbit coupling. r²SCAN puts empty f bands too low and filled ones too high, so these results would be unreliable if the narrow f bands of La lay near a band edge, which this calculation doesn't tell.", "Within 0.3 eV of their top, the valence bands have maxima at the zone-boundary point k = (0.5, 0, 0) (one valley), at the zone-boundary point k = (0, 0.5, 0.5) (one valley, 0.06 eV lower), at the zone-boundary point k = (0, 0.5, 0.5) (one valley, 0.19 eV lower), at the zone-boundary point k = (0, 0.5, 0.5) (one valley, 0.22 eV lower) and further off at other points. Here k is in the reciprocal axes of the conventional cell. Valleys with a barrier of under 15 meV between them count as one. Where two bands cross, the interpolation can make the crossing look like a valley.", "The sums count the calculated bands' states within 1.2 eV of the band edges, with BoltzTraP2's limit on the Fermi function's argument (fd._FD_XMAX) set to 60. For the second set, our script finds the mean squared velocity at each energy in bins of 0.005 meV, on up to eight randomly shifted k-meshes.", "BoltzTraP2 interpolated the bands from 1,247 k-points that symmetry leaves distinct, and misses further points near the edges by about 1 meV. The crystal's lattice planes lie up to 8.4 Å apart, so each k-point near a band edge was put on a line of 16 across the zone, at right angles to those planes. As a check, the sums were repeated with lines of half as many, and with a Fourier series that is smoother from one line to the next, each time with other random shifts. That changes the given tables of Seebeck coefficients and conductivities by 1% or less, with a coefficient's size taken as at least 86 μV/K and at most 500.", "The highest power factor is sought among the dopings of 10¹⁷ to 10²¹ per cm³ that give the coefficient the carriers' own sign, and leave the Fermi level within 0.5 eV of the gap. At 600 and 900 K it is still rising at one of those limits.", "The remaining notes are on the crystal's structure and ground state.", "Learned potentials relaxed some other structures of this formula and put them higher, and DFT didn't calculate them, so one may still be lower."]}, "run_times": {"this_property": ["r²SCAN+SOC single point with band energies, 8 runs (20 atoms, 36 k-points): from 15 s (bands at 5 k-points) to 5.5 min (bands at 209 k-points) on 16 vCPUs, summing to 20 min.", "BoltzTraP2, band interpolation and Boltzmann transport, 3 runs (20 atoms, 20 bands): from 34 s to 39 s (both of those: 1,247 irreducible k-points) on 4 vCPUs (AMD EPYC), summing to 1.8 min.", "BoltzTraP2, band interpolation and search for valleys (20 atoms, 20 bands, 208 irreducible k-points): 2 s on 4 vCPUs (Intel Xeon).", "Together these used 5.4 vCPU-hours."]}}